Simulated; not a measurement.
{"formula": "CsCl", "space_group": "Pm-3m", "property": "the optical frequencies, with the atoms that move in each", "method": {"name": "lattice dynamics at Γ, starting from the crystal as relaxed in PBE+D3", "program": "our DFT code", "run_in": "PBE+D3", "as_run": ["Our DFT code calculated the vibrations at Γ by perturbation theory in PBE+D3, for the relaxed crystal."], "in_general": "The harmonic frequencies at the zone centre of the primitive cell are calculated in the ground state's own method and magnetic order, for a metal or an insulator. They leave out the longitudinal shift, anharmonicity and the rest of the zone, so they can't show that a crystal is stable. Against 15 or more crystals' measurements, r²SCAN's and HSE06's highest frequency was typically 2 or 3% off, more if soft. Our DFT code gives the force constants, or VASP the forces on displaced atoms, from which our own scripts take them. The scripts impose the crystal's symmetry and the acoustic sum rule, and find the modes."}, "notes": ["Our DFT code calculated the vibrations at Γ by perturbation theory in PBE+D3, for the relaxed crystal."], "values": {"lowest_optical_vibration_at_Γ_in_cm⁻¹": 89, "highest_vibration_at_Γ_without_the_longitudinal_shift_in_cm⁻¹": 89}, "structure": {"cell": {"a": 4.132}, "sites": [["Cs", "1a", 0, 0, 0], ["Cl", "1b", 0.5, 0.5, 0.5]], "relaxed_in": "PBE+D3", "starting_structure": "a measured one from the Crystallography Open Database"}, "notes_on_the_results": {"notes": ["Optical vibrations at Γ in cm⁻¹: 89 (×3). Its kinetic energy is 79% Cl and 21% Cs. In a polar crystal these are the transverse frequencies.", "Each element's frequency in cm⁻¹, if one of its atoms moved in every primitive cell, all in step, with the other atoms held, as a root mean square over sites and directions: Cs 41 and Cl 79. The root mean square of all the frequencies at Γ, with the three acoustic ones as zero, is 63 cm⁻¹."]}, "run_times": {"this_calculation": ["Our DFT code, PBE+D3 DFPT Γ-point phonons with their ground state (2 atoms, 128 k-points): 2 s on 4 vCPUs (Intel Xeon)."]}}